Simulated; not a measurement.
{"formula": "C7H4FeN3O2S2", "space_group": "P-1", "property": "relaxed structure and formation energy", "method": {"name": "r²SCAN+rVV10", "program": "dft", "known_error": "On molecular and organic crystals with hydrogen in our tests, none with a Hubbard U, it put 14 formation energies 0.1 eV per atom below their measured enthalpies, and made volumes 5% too small, on average. Its competing phases and elements may have used any of our builds. Put on one zero, their energies agreed within 0.13 meV per atom in nine of ten, but about one magnetic run in fifty ended in another state."}, "notes": ["The hull is built from a list of measured and predicted phases of these elements, in the same method. Most of those were relaxed by a learned potential and then loosely by DFT, which in a few left the potential's cell as it was.", "In our tests the cohesive energies of 22 transition metals missed by 0.4 eV per atom on average, and a compound carries its elements' errors in proportion.", "The formation energy leaves out zero-point energy, which matters with so much hydrogen.", "The cohesive energy is relative to free atoms, and not to free molecules.", "An organic compound can lie far above the hull and still keep, since its bonds change only over high barriers.", "The groups are judged by their atoms' distances, and leave out bonds to metals.", "A label such as C1 counts that element's sites, in the structure's order.", "Our list of phases has no other structure of this formula, so none was compared.", "Without a U, the gap in r²SCAN+rVV10 of a compound with moments on an open d shell can be several times too narrow.", "r²SCAN+rVV10 can choose the wrong magnetic order, or give one to a crystal that really has none."], "structure": {"cell": {"a": 7.222, "b": 8.249, "c": 9.064, "alpha": 69.96, "beta": 69.12, "gamma": 77.76}, "sites": [["Fe", "2i", 0.1448, 0.2604, 0.0123], ["C", "2i", 0.0672, 0.5777, 0.7186], ["C", "2i", 0.1425, 0.8527, 0.635], ["C", "2i", 0.1445, 0.0203, 0.6377], ["C", "2i", 0.2542, 0.8052, 0.4903], ["C", "2i", 0.255, 0.1349, 0.4977], ["C", "2i", 0.3645, 0.0865, 0.3549], ["C", "2i", 0.3655, 0.9201, 0.3501], ["O", "2i", 0.3039, 0.922, 0.9967], ["O", "2i", 0.4722, 0.4588, 0.8517], ["N", "2i", 0.0379, 0.7214, 0.7621], ["N", "2i", 0.2073, 0.0506, 0.0177], ["N", "2i", 0.3345, 0.3822, 0.9329], ["H", "2i", 0.0615, 0.061, 0.7467], ["H", "2i", 0.257, 0.2649, 0.5], ["H", "2i", 0.4507, 0.1788, 0.2479], ["H", "2i", 0.4502, 0.88, 0.2409], ["S", "2i", 0.0354, 0.6148, 0.1658], ["S", "2i", 0.2236, 0.5931, 0.5198]], "relaxed_in": "r²SCAN+rVV10", "before_relaxation": {"source": "a measured one from the Crystallography Open Database", "space_group": "P-1", "cell": {"a": 7.395, "b": 8.274, "c": 9.153, "alpha": 69.3, "beta": 68.85, "gamma": 78.22}, "sites": [["Fe", "2i", 0.1397, 0.2641, 0.0131], ["C", "2i", 0.0677, 0.5805, 0.7169], ["C", "2i", 0.1432, 0.856, 0.6305], ["C", "2i", 0.1456, 0.0235, 0.6322], ["C", "2i", 0.2544, 0.8093, 0.4892], ["C", "2i", 0.2566, 0.1385, 0.4929], ["C", "2i", 0.3669, 0.0898, 0.3533], ["C", "2i", 0.3666, 0.9249, 0.3495], ["O", "2i", 0.2941, 0.9263, 0.9978], ["O", "2i", 0.4772, 0.4472, 0.8557], ["N", "2i", 0.0375, 0.723, 0.7598], ["N", "2i", 0.2013, 0.0544, 0.0182], ["N", "2i", 0.3324, 0.3826, 0.9322], ["H", "2i", 0.0718, 0.0525, 0.7195], ["H", "2i", 0.2542, 0.2453, 0.4985], ["H", "2i", 0.4388, 0.1697, 0.2603], ["H", "2i", 0.4438, 0.8914, 0.2506], ["S", "2i", 0.0361, 0.613, 0.1664], ["S", "2i", 0.2237, 0.5967, 0.52]]}}, "values": {"formation_energy_eV_per_atom": -0.028, "energy_above_hull_meV_per_atom": 427, "cohesive_energy_eV_per_atom": 5.0, "band_gap_eV": 1.95, "gap_is_direct": false, "least_direct_gap_eV": 1.96, "density_g_per_cm3": 1.99, "volume_Å3_per_atom": 12.41, "magnetic_order": "antiferromagnetic", "kind_of_order_is_decided_in_this_method": true, "net_moment_μB_per_formula_unit": 0.0, "covalent_groups_of_non_metals_per_formula_unit": {"C7H4NS2": 1, "NO": 2}, "dimensions_of_bonding": 0, "is_polar": false, "nearest_neighbours_Å": {"C–H": 1.08, "O–N": 1.16, "C–N": 1.33, "C–C": 1.38, "Fe–N": 1.67, "C–S": 1.72}, "neighbours": {"Fe": "3 N (1 at 1.67, 1 at 1.68 and 1 at 2.04 Å, the nearest two 116° apart) and 1 S at 2.27 Å [FeN₃S tetrahedron, uneven bonds, angles 103 to 116°]", "C1": "1 N at 1.33 Å and 2 S at 1.72 and 1.73 Å", "C2": "1 N at 1.39 Å and 2 C at 1.39 and 1.41 Å", "C3, C5, C6 and C7": "1 H at 1.08 Å and 2 C at 1.38 to 1.40 Å (C–C–C 118 to 122°)", "C4": "2 C at 1.39 and 1.41 Å (122° apart) and 1 S at 1.73 Å", "O1 and O2": "1 N at 1.16 to 1.17 Å", "N1": "2 C at 1.33 and 1.39 Å (112° apart) and 1 Fe at 2.04 Å", "N2 and N3": "1 O at 1.16 to 1.17 Å and 1 Fe at 1.67 to 1.68 Å (O–N–Fe 160 to 168°)", "H1, H2, H3 and H4": "1 C at 1.08 Å", "S1": "1 C at 1.72 Å and 1 Fe at 2.27 Å (C–S–Fe 103°)", "S2": "2 C at 1.73 Å (91° apart)"}, "lowest_mixture_of_other_formulas": [{"formula": "C", "share_of_atoms": 0.329}, {"formula": "NH4HCO3", "space_group": "Pccn", "share_of_atoms": 0.263, "formation_energy_eV_per_atom": -0.965, "structure_is_from": "the Materials Project"}, {"formula": "FeS2", "space_group": "Pnnm", "share_of_atoms": 0.158, "formation_energy_eV_per_atom": -0.57, "structure_is_from": "the Materials Project"}, {"formula": "NH4CH2O2N", "space_group": "Ibam", "share_of_atoms": 0.145, "formation_energy_eV_per_atom": -0.731, "structure_is_from": "the Materials Project"}, {"formula": "N2", "space_group": "P4_2/mnm", "share_of_atoms": 0.105, "formation_energy_eV_per_atom": -0.047, "structure_is_from": "the Materials Project"}], "energy_above_that_mixture_meV_per_atom": 427}, "measured": ["Measured at an unlisted temperature: a = 7.395 Å, b = 8.274 Å, c = 9.153 Å, α = 69.30°, β = 68.85° and γ = 78.22° (Inorganic Chemistry, 2007; COD 4308220). The relaxed volume is 3.1% smaller. In the measured cell, the relaxed fractional coordinates put every atom but H within 0.10 Å of its measured place, and every H within 0.27 Å. A measured place of H is often rough, above all where it was found with X-rays, which hardly see H and put it too near the atom that it is bonded to.", "Measured: volume 12.81 Å³/atom (273 K, diffraction)."], "notes_on_the_results": {"notes": ["DFT reaches this structure both by itself and after a learned potential has taken the relaxation's first steps. No distortion of lower symmetry was looked for, except any that an order of spins or orbitals brings, so the crystal may be unstable against one.", "The strongest bonds, judged by their lengths, form separate Fe₂C₁₄O₄N₆H₈S₄ groups, and the shortest contact between those is O–H at 2.56 Å. Between atoms other than H it is O–S at 3.14 Å.", "The formation energy is relative to ferromagnetic bcc Fe, graphite, O₂ molecules, N₂ molecules, H₂ molecules and orthorhombic S₈.", "The FeS₂ in the mixture lies 7 meV per atom below its usual form, which is in space group Pa-3 (COD 7700358).", "The band gap is indirect, from a point near k = (0.17, 0.5, 0.25) to the zone-boundary point k = (0, 0, 0.5). The least direct gap lies at a point near k = (0.38, 0.11, −0.29). Here k is in the reciprocal axes of the conventional cell."]}, "run_times": {"relaxation_and_ground_state": ["The learned potential PET-OMat, first guess at the structure, which DFT may not use (38 atoms): 17 s on 4 vCPUs (Intel Xeon).", "r²SCAN+rVV10 single point, 25 runs: from 7 s (38 atoms, 12 k-points, light settings) to 33 s (76 atoms, 8 k-points, spin-polarised, light settings) on 16 vCPUs, summing to 5.1 min.", "r²SCAN+rVV10 relaxation, 11 runs: from 15 s (38 atoms, 24 k-points, spin-polarised, 2 steps) to 2.1 min (38 atoms, 24 k-points, 18 steps) on 16 vCPUs, summing to 13 min.", "r²SCAN+rVV10 single point with band energies, 3 runs (38 atoms, 96 k-points, spin-polarised): from 1.7 min (bands at 76 k-points) to 2.0 min (bands at 15 k-points) on 16 vCPUs (AMD EPYC), summing to 5.7 min.", "Together these used 6.3 vCPU-hours."]}}